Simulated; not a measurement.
{"material": "amorphous Si₅₇Al₃₂B₁₁ oxide", "family": "silicate glasses and oxynitrides", "design": {"base": "Si", "second": "Al", "second_percent": 32, "third": "B", "third_percent": 11, "fourth": null, "fourth_percent": 0, "nitrogen": 0}, "nominal_atomic_percent": {"Al": 11.49, "B": 3.95, "O": 64.09, "Si": 20.47}, "method": "The learned potential PET-MAD-S 1.6 cooled 6 melts of about 103 atoms (starting temperature 4200 to 4400 K) at 120 K/ps, with its pressure corrected to DFT's, to 45% of their starting temperature, and then to 300 K in a few ps. r²SCAN+rVV10 then relaxed each glass's atoms and volume at 0 K. Springs kept the hot anions from pairing. So fast a quench leaves more disorder than a real glass has, and the composition may really crystallise or unmix. VASP then calculated the cells in r²SCAN+rVV10 at one k-point, without spin. A cell counts as relaxed if no force is over 0.15 eV/Å. A learned potential proposes how the ions follow a strain or a field, and directions in which it slides are pinned. That can leave one cell's modulus a fifth too high. The moduli are Voigt's averages, an upper bound. Neighbours are counted within 1.32 times the cation's usual distance to its three nearest anions, and their means are over the cations. The mean bond length averages each kind of bond's median. The formation energy is from the elements' crystals and molecules, whose runs had their own cutoff and k-meshes, with no correction. The electrons' responses are plain r²SCAN's. The spectrum is of independent electrons on a finer mesh, with the empty bands raised by HSE06's shift. Tauc's line is fitted where α is 30,000 to 200,000 per cm, and no gap is given where it ends well below the cells' lowest transitions. The index is at 633 nm, from ε∞ in a finite field, with that spectrum's dispersion.", "check_against_measurements": {"summary": "Against measurements on dense films and bulk glasses of oxides and oxynitrides, this method's mean error, and its root-mean-square error in a change, were: density 1% low and 5% (45 cases); Young's modulus 18% low and 21% (29 cases); index 1% high and 3% (34 cases); dielectric constant κ 3% low and 37% (76 cases); Tauc gap 13% low and 23% (31 cases, and 1 with no value). Over amorphous materials of all sorts, they were 1% high and 2% for 50 bond lengths, and 1% high and 13% for 53 coordination numbers. No formation energy or thermal conductivity was compared.", "properties": {"density": {"bar": "met", "least_change_taken_as_resolved": "12%"}, "Young's modulus": {"bar": "missed, with an error in a change of 21% (23% among films), against a bar of 11% and 64% for predicting no change", "least_change_taken_as_resolved": "26%"}, "refractive index": {"bar": "missed, with an error in a change of 4.1% among films, against a bar of 3.5% and 19% for predicting no change", "least_change_taken_as_resolved": "7%"}, "dielectric constant κ": {"bar": "missed, with an error in a change of 37% (45% among films), against a bar of 15% and 90% for predicting no change", "least_change_taken_as_resolved": "57%"}, "Tauc gap": {"bar": "missed, with an error in a change of 23%, against a bar of 9% and 39% for predicting no change", "least_change_taken_as_resolved": "26%"}, "mean bond length": {"bar": "missed, with an error in a change of 2.7% among films, against a bar of 2% and 22% for predicting no change", "least_change_taken_as_resolved": "4%"}, "mean coordination number": {"bar": "missed, with an error in a change of 13% (15% among films), against a bar of 10% and 69% for predicting no change", "least_change_taken_as_resolved": "17%"}}}, "density_g_per_cm3": {"mean": 2.328, "standard_error": 0.025, "cells": 6}, "youngs_modulus_gpa": {"mean": 67.073, "standard_error": 2.426, "cells": 6}, "refractive_index": {"mean": 1.501, "standard_error": 0.008, "cells": 4}, "static_dielectric_constant": {"mean": 4.607, "standard_error": 0.136, "cells": 4}, "tauc_gap_ev": {"mean": 6.749, "standard_error": 0.087, "cells": 4}, "mean_coordination": {"mean": 3.968, "standard_error": 0.018, "cells": 6}, "mean_bond_length_angstrom": {"mean": 1.651, "standard_error": 0.006, "cells": 6}, "formation_energy_ev_per_atom": {"mean": -2.95, "standard_error": 0.004, "cells": 6}, "reuss_lower_bound_on_youngs_modulus_gpa": 54.941, "neighbours": {"Al": {"O": {"number": 4.225, "median_distance_angstrom": 1.776}}, "B": {"O": {"number": 3.04, "median_distance_angstrom": 1.366}}, "O": {"Al": {"number": 0.758, "median_distance_angstrom": 1.776}, "B": {"number": 0.192, "median_distance_angstrom": 1.366}, "Si": {"number": 1.275, "median_distance_angstrom": 1.62}}, "Si": {"O": {"number": 4.008, "median_distance_angstrom": 1.62}}}, "spectrum": {"note": "Near and below the gap it includes the defect states that so fast a quench leaves.", "photon_energy_ev": [5.7, 6.2, 6.7, 7.2, 7.7, 8.2, 8.7, 9.2, 9.7], "epsilon_2": [0.0, 0.004, 0.019, 0.051, 0.147, 0.272, 0.449, 0.683, 0.938]}, "notes_on_the_results": {"remarks": ["HSE06's highest filled and lowest empty levels at Γ, which may be a defect's, lie 5.67, 5.90, 5.90, 6.10 eV apart in the cells. It puts the six levels on each side of the gap 1.14 eV further apart, on average, than r²SCAN does.", "Tauc's line is fitted to the cells' mean r²SCAN spectrum of independent electrons, raised by that much, where α is 30,000 to 200,000 cm⁻¹. α first reaches 10,000 cm⁻¹ at 7.15 eV and 100,000 cm⁻¹ at 8.60 eV.", "The cells' own indices are 1.525, 1.489, 1.493, 1.498, and those cells' mean density is 2.326 g/cm³."]}, "run_times": ["melt and quench on the learned potential PET-MAD-S 1.6 (with VASP's single points, to correct its pressure), 6 runs (103 atoms): 4,084 to 7,631 s each on 4 vCPUs (AMD EPYC, Intel Xeon).", "r²SCAN+rVV10 relaxation in VASP, 6 runs (103 atoms): 246 to 822 s each on 16 vCPUs (AMD EPYC, Intel Xeon).", "r²SCAN response to a field in VASP, 4 runs (103 atoms): 1,261 to 1,717 s each on 16 vCPUs (AMD EPYC).", "r²SCAN+rVV10 force constants in VASP, 4 runs (103 atoms): 401 to 681 s each on 16 vCPUs (AMD EPYC, Intel Xeon).", "r²SCAN+rVV10 elastic constants in VASP, 6 runs (103 atoms): 692 to 1,463 s each on 16 vCPUs (AMD EPYC, Intel Xeon).", "HSE06 levels in VASP, 4 runs (103 atoms): 130 to 157 s each on 16 vCPUs (AMD EPYC, Intel Xeon).", "r²SCAN optical spectrum in VASP, 4 runs (103 atoms): 438 to 740 s each on 16 vCPUs (AMD EPYC).", "r²SCAN response to a field in VASP (again, by damped steps, as the Born charges had missed their sum rule) (103 atoms): 1,756 s on 16 vCPUs (AMD EPYC)."]}